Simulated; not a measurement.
{"formula": "TiNiSn", "space_group": "F-43m", "property": "the elastic constants, and the bulk, shear and Young's moduli", "method": {"name": "small strains, starting from the crystal as relaxed in revPBE", "program": "our DFT code", "run_in": "revPBE", "as_run": ["Our DFT code strained the relaxed crystal, in revPBE."], "in_general": "The cell is strained slightly along each independent direction, its atoms are relaxed, and the elastic constants are read from the stresses, in the ground state's own method and magnetic order. The moduli are Hill's means for a dense polycrystal at 0 K. They say how a perfect crystal gives at first, and nothing of when it yields or breaks. Our DFT code, VASP or ABINIT gives the forces and stresses, and our own scripts fit the constants to them. Outside our DFT code they also relax the atoms, and they correct VASP's stress for its cutoff."}, "notes": ["Our DFT code strained the relaxed crystal, in revPBE."], "values": {"bulk_modulus_in_GPa": 118, "shear_modulus_in_GPa": 66, "Young's_modulus_in_GPa": 166}, "structure": {"cell": {"a": 5.986}, "sites": [["Ti", "4a", 0, 0, 0], ["Ni", "4c", 0.25, 0.25, 0.25], ["Sn", "4b", 0.5, 0.5, 0.5]], "relaxed_in": "revPBE", "starting_structure": "a calculated one from the Materials Project"}, "notes_on_the_results": {"notes": ["Elastic constants in GPa (atoms relaxed under strains of about 1%): C₁₁ = 210, C₁₂ = 72.4, C₄₄ = 63.6.", "A polycrystal, by Hill's mean: bulk modulus 118 GPa, shear modulus 65.6 GPa, Young's modulus 166 GPa, Poisson's ratio 0.27."]}, "run_times": {"this_calculation": ["Our DFT code, revPBE relaxation in a fixed cell for the elastic constants, 2 runs (3 atoms, 18×18×18 k-mesh, 5 steps): 32 to 54 s each on 16 vCPUs."]}}